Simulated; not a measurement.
{"formula": "K2ZrSi3O9·H2O", "space_group": "P2_12_12_1", "property": "surface energy and band edges", "of": {"face": "(0 1 1)", "termination": "O (out of ZrO), with Zr (out of ZrO) at 0.11 Å and O at 0.20 Å beneath it as cut"}, "method": {"name": "r²SCAN on a slab", "program": "dft"}, "notes": ["The cut isn't flat, but goes round some atoms.", "The slab is bare and stoichiometric. A learned potential (PET-OMat) chose its cut and starting positions, from which r²SCAN relaxed it, with its middle held.", "The remaining notes are on the crystal's structure and ground state.", "The gap in r²SCAN is typically 20 to 30% too narrow, by our tests."], "caution": "Some of these results are doubtful; see the notes after them.", "values": {"surface_energy_J_per_m2": null, "ionisation_energy_eV": null, "electron_affinity_eV": null}, "structure": {"cell": {"a": 7.187, "b": 10.27, "c": 13.339}, "sites": [["K", "4a", 0.134, 0.2183, 0.3682], ["K", "4a", 0.2155, 0.072, 0.0778], ["Zr", "4a", 0.2387, 0.5507, 0.2922], ["H", "4a", 0.0394, 0.1545, 0.6193], ["H", "4a", 0.1709, 0.2683, 0.593], ["Si", "4a", -0.0006, 0.177, 0.8282], ["Si", "4a", 0.0875, 0.865, 0.3344], ["Si", "4a", 0.2275, 0.4693, 0.0498], ["O", "4a", 0.0066, 0.9463, 0.2409], ["O", "4a", 0.0131, 0.414, 0.0609], ["O", "4a", 0.0365, 0.3302, 0.8157], ["O", "4a", 0.0638, 0.7107, 0.3166], ["O", "4a", 0.097, 0.616, 0.7702], ["O", "4a", 0.1289, 0.1828, 0.5684], ["O", "4a", 0.1372, 0.656, 0.575], ["O", "4a", 0.1931, 0.0993, 0.8549], ["O", "4a", 0.226, 0.4824, 0.4387], ["O", "4a", 0.2459, 0.4196, 0.6347]], "relaxed_in": "r²SCAN", "starting_structure": "a calculated one from the Materials Project", "slab": {"atoms": 144, "thickness_A": 16.3, "surface_cell": {"a": 7.19, "b": 16.83, "gamma": 90.0}}}, "ground_state": {"method": "r²SCAN", "program": "dft", "energy_above_hull_meV_per_atom": 0, "magnetic_order": "none"}, "notes_on_the_results": {"notes": ["More than 3.5 Å below the face, neighbouring atoms move 0.8 Å against each other as the slab relaxes, so it may no longer be a piece of this crystal. So its figures are unreliable, and none is given as a value.", "The cut breaks 11.6 K–O (2.84 to 3.49 Å), 5.0 Zr–O (2.08 to 2.11 Å) and 3.3 Si–O (1.64 to 1.65 Å) bonds per nm², for the two new faces together."], "on_the_method": {"known_error": "None applies, since it gives no value."}}, "run_times": {"this_property": ["The learned potential PET-OMat, first guess at the structure, which DFT may not use (72 atoms): 23 s on 4 vCPUs (AMD EPYC).", "The learned potential PET-OMat, screening and relaxations of candidate slabs, 6 runs: from 10 s (at most 128 atoms) to 24 min (at most 200 atoms, 6 faces) on 16 vCPUs, summing to 49 min.", "r²SCAN relaxation in a fixed cell, 5 runs (cell with vacuum): from 3.2 min (72 atoms, 6 k-points, 18 steps) to 5.5 min (144 atoms, 6 k-points, 9 steps) on 16 vCPUs (Intel Xeon), summing to 21 min.", "r²SCAN single point, 9 runs: from 24 s (72 atoms, 4 k-points, cell with vacuum) to 2.0 min (144 atoms, 6 k-points, cell with vacuum) on 16 vCPUs, summing to 8.2 min.", "r²SCAN single point with band energies, 3 runs: from 16 s (72 atoms, 8 k-points, bands at 1 k-point) to 5.1 min (144 atoms, 6 k-points, bands at 17 k-points, cell with vacuum) on 16 vCPUs (Intel Xeon), summing to 5.7 min.", "HSE06 single point with band energies (72 atoms, 8 k-points, bands at 1 k-point): 48 s on 32 vCPUs (Intel Xeon).", "HSE06 single point (72 atoms, 4 k-points, cell with vacuum): 2.9 min on 16 vCPUs (Intel Xeon).", "Together these used 24 vCPU-hours.", "These runs were for 4 cuts of its faces together."]}}